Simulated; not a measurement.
{"formula": "TlMnCl3", "space_group": "Pnma", "property": "dielectric response", "method": {"name": "r²SCAN+U (U = 1.7 eV on Mn) finite displacements for the vibrations and the Born charges, by forces and Berry phases, and HSE06 perturbation theory for the electronic permittivity, at 0 K, in its magnetic order", "program": "dft", "known_error": "In our tests of this method on magnetic insulators in which HSE06 gave a value, most of them with a U, the electronic permittivity was typically 5% from the measured one (12 crystals, whose mean errors reached 10%), and the static one typically 7% (15, many measured at room temperature, whose mean errors reached 21%)."}, "notes": ["The indices and the reflectance, at normal incidence, hold well below the gap and above the vibrations, and the polarisability is by Clausius and Mossotti's relation. A single permittivity is a mean over directions, and the single index and the reflectance follow from the mean electronic permittivity. The principal indices are listed lowest first, and the birefringence is their spread.", "Tensors have x along a and y in the plane of a and b, and a Born tensor is that of the atom at its site's listed position, with a row for each direction of the field. An element's sites are numbered in the structure's order.", "The listed frequencies are harmonic, at Γ and transverse, with each degenerate set given once. Stability away from Γ wasn't calculated.", "The values leave out spin–orbit coupling.", "The remaining notes are on the crystal's structure and ground state.", "In our tests on five chlorides and bromides, the gap in r²SCAN with a U was up to 1.5 eV too narrow.", "With spin–orbit coupling a gap in r²SCAN+U is usually too narrow, so it needn't be nearer the real one than the gap without.", "r²SCAN+U can choose the wrong magnetic order, or give one to a crystal that really has none."], "caution": "Some of these results are doubtful; see the notes after them.", "values": {"static_permittivity": 18.4, "electronic_permittivity": 3.7, "ionic_permittivity": 14.7, "refractive_index": 1.92, "principal_refractive_indices": [1.918, 1.925, 1.928], "birefringence": 0.01, "reflectance_below_the_gap": 0.1, "electronic_polarisability_Å3_per_formula_unit": 14.3, "static_permittivity_tensor": [[18.5, 0, 0], [0, 19.0, 0], [0, 0, 17.6]], "electronic_permittivity_tensor": [[3.68, 0, 0], [0, 3.72, 0], [0, 0, 3.7]], "born_charges_e": [{"site": "Tl", "mean": 1.85, "tensor": [[1.8, 0, -0.15], [0, 1.89, 0], [-0.18, 0, 1.86]]}, {"site": "Mn", "mean": 2.6, "tensor": [[2.6, -0.06, -0.03], [0, 2.6, -0.02], [-0.01, -0.01, 2.6]]}, {"site": "Cl1", "mean": -1.48, "tensor": [[-1.16, 0, 0.06], [0, -2.05, 0], [0.06, 0, -1.24]]}, {"site": "Cl2", "mean": -1.48, "tensor": [[-1.62, 0.03, -0.43], [0.02, -1.22, 0.04], [-0.42, 0.05, -1.61]]}], "infrared_active_frequencies_cm-1": [31, 32, 45, 46, 46, 66, 90, 97, 99, 102, 103, 109, 113, 113, 124, 125, 179, 180, 180, 183, 194, 232, 236, 236, 239], "permittivity_that_each_adds": [0.32, 0.72, 2.76, 2.01, 2.1, 0.0, 0.05, 0.0, 0.44, 1.28, 1.62, 1.31, 0.39, 0.59, 0.1, 0.01, 0.0, 0.01, 0.04, 0.03, 0.01, 0.1, 0.19, 0.31, 0.28], "other_optical_frequencies_cm-1": [24, 27, 28, 34, 34, 35, 35, 45, 47, 60, 64, 72, 88, 98, 99, 109, 109, 113, 113, 134, 139, 140, 157, 160, 161, 163, 182, 227, 236, 239, 270, 289], "highest_polar_longitudinal_frequency_cm-1": 278}, "measured": ["Measured on TlMnCl3 (G0, cubic perovskite, Pm-3m): refractive index 1.9527 (at 546.1 nm, 337 K).", "Measured on TlMnCl3 (G0, cubic perovskite, Pm-3m): refractive index 1.9459 (at 577 nm, 337 K)."], "structure": {"cell": {"a": 7.092, "b": 10.077, "c": 7.074}, "sites": [["Tl", "4c", 0.0303, 0.25, 0.5052], ["Mn", "4a", 0, 0, 0], ["Cl", "4c", 0.4976, 0.25, 0.4552], ["Cl", "8d", 0.2189, 0.5226, 0.2812]], "relaxed_in": "r²SCAN+U (U = 1.7 eV on Mn)", "starting_structure": "a calculated one from the Materials Project"}, "ground_state": {"method": "r²SCAN+U", "program": "dft", "energy_above_hull_meV_per_atom": 9, "magnetic_order": "antiferromagnetic"}, "notes_on_the_results": {"notes": ["Those differ slightly, which adds to the error of any difference between the runs, and can by itself fail a check.", "Perturbation theory here doesn't take r²SCAN with spin, so the electronic permittivity is HSE06's, on the same structure. The field's k-mesh was a little too coarse. So HSE06's response is corrected by half of the change that PBEsol+U shows from that mesh to a converged one, since HSE06's electronic permittivity changed by about that share in our tests. Uncorrected, the mean electronic permittivity is 3.63.", "Of the 14.7 that the ions add to the mean permittivity, 2.76 comes from the vibration at 45 cm⁻¹ (kinetic energy 43% Tl, 40% Cl and 17% Mn), 2.10 from that at 46 cm⁻¹ (47% Tl, 34% Cl and 19% Mn) and 2.01 from that at 46 cm⁻¹ (51% Tl, 32% Cl and 17% Mn). The lowest vibration that adds 0.1 or more is at 31 cm⁻¹ (93% Tl), and adds 0.32. The polar vibrations' mean frequency, weighted by what each adds and taken over inverse squares, is 55 cm⁻¹.", "The lowest optical vibration's kinetic energy is 96% Tl, and the highest one's 100% Cl.", "The structure's symmetry forbids piezoelectricity.", "For comparison, the crystal was relaxed again and calculated wholly in PBEsol, with a U of 3.9 eV on Mn. Its volume there is 2.8% smaller. Its gap on the k-mesh is then 3.99 eV. That gives a mean electronic permittivity of 4.20 and a static one of 17.7, with the lowest vibration at 28 cm⁻¹. That relaxation, and any run in PBEsol with phonons or Berry phases, count in this record's times, but not in its values.", "The remaining notes are on the crystal's structure and ground state.", "The crystal lies 9 meV per atom above another structure of this formula, one from the Materials Project in space group Pnma too but with its atoms arranged differently."]}, "run_times": {"this_property": ["r²SCAN+U finite-difference Γ-point phonons with their ground state (20 atoms, 24 k-points, spin-polarised): 10 min on 16 vCPUs (Intel Xeon).", "r²SCAN+U single point with Berry-phase polarisation, 18 runs (20 atoms, 48 k-points, spin-polarised): 14 to 95 s each on 16 vCPUs, summing to 15 min.", "HSE06 single point (20 atoms, 4 k-points, spin-polarised): 54 s on 16 vCPUs (Intel Xeon).", "HSE06 DFPT permittivity and Born charges with their ground state (20 atoms, 4 k-points, spin-polarised): 10 min on 32 vCPUs (Intel Xeon).", "PBEsol+U single point (20 atoms, 24 k-points, spin-polarised): 24 s on 4 vCPUs (Intel Xeon).", "PBEsol+U single point (20 atoms, 72 k-points, spin-polarised): 24 s on 16 vCPUs (Intel Xeon).", "PBEsol+U single point with band energies, 10 runs (20 atoms, spin-polarised): from 25 s (72 k-points, bands at 55 k-points) to 48 s (90 k-points, bands at 72 k-points) on 16 vCPUs (Intel Xeon), summing to 6.0 min.", "PBEsol+U DFPT permittivity and Born charges with their ground state (20 atoms, 4 k-points, spin-polarised): 77 s on 16 vCPUs (Intel Xeon).", "PBEsol+U DFPT permittivity and Born charges with their ground state (20 atoms, 24 k-points, further k-points of its own for the field's response, spin-polarised): 96 s on 16 vCPUs (Intel Xeon).", "PBEsol+U relaxation, 2 runs (20 atoms, spin-polarised): 26 s (24 k-points, 7 steps) and 52 s (90 k-points, 2 steps) on 16 vCPUs (Intel Xeon).", "PBEsol+U DFPT Γ-point phonons, permittivity and Born charges with their ground state (20 atoms, 24 k-points, further k-points of its own for the field's response, spin-polarised): 3.5 min on 16 vCPUs (Intel Xeon).", "Together these used 16 vCPU-hours."]}}